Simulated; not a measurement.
{"formula": "AgBC4N4", "space_group": "P-43m", "property": "dielectric response", "method": {"name": "r²SCAN perturbation theory, at 0 K", "program": "dft", "known_error": "In our tests against measurements, in r²SCAN, electronic permittivities under 5, in transition metals' compounds, were typically 10% off (4 crystals), and static ones under 20 were 4% off (85, mostly measured at room temperature)."}, "notes": ["The indices and the reflectance, at normal incidence, hold well below the gap and above the vibrations, and the polarisability is by Clausius and Mossotti's relation.", "Tensors have x along a and y in the plane of a and b, and a Born tensor is that of the atom at its site's listed position, with a row for each direction of the field.", "The listed frequencies are harmonic, at Γ and transverse, with each degenerate set given once. Stability away from Γ wasn't calculated.", "The static permittivity is for a cell that keeps its shape, so it leaves out any part from a piezoelectric strain.", "The remaining notes are on the crystal's structure and ground state.", "The gap in r²SCAN is typically 20 to 30% too narrow, by our tests."], "structure": {"cell": {"a": 5.744}, "sites": [["Ag", "1a", 0, 0, 0], ["B", "1b", 0.5, 0.5, 0.5], ["C", "4e", 0.3408, 0.3408, 0.3408], ["N", "4e", 0.2251, 0.2251, 0.2251]], "relaxed_in": "r²SCAN", "starting_structure": "a calculated one from the Materials Project"}, "values": {"static_permittivity": 3.12, "electronic_permittivity": 2.44, "ionic_permittivity": 0.69, "refractive_index": 1.56, "principal_refractive_indices": [1.561, 1.561, 1.561], "birefringence": 0.0, "reflectance_below_the_gap": 0.048, "electronic_polarisability_Å3_per_formula_unit": 14.6, "static_permittivity_tensor": [[3.12, 0, 0], [0, 3.12, 0], [0, 0, 3.12]], "electronic_permittivity_tensor": [[2.44, 0, 0], [0, 2.44, 0], [0, 0, 2.44]], "born_charges_e": [{"site": "Ag", "mean": 0.78}, {"site": "B", "mean": 1.22}, {"site": "C", "mean": -0.24, "tensor": [[-0.24, -0.14, -0.14], [-0.14, -0.24, -0.14], [-0.14, -0.14, -0.24]]}, {"site": "N", "mean": -0.26, "tensor": [[-0.26, 0.02, 0.02], [0.02, -0.26, 0.02], [0.02, 0.02, -0.26]]}], "infrared_active_frequencies_cm-1": [87, 222, 508, 957, 2313], "permittivity_that_each_adds": [0.61, 0.03, 0.0, 0.04, 0.0], "other_optical_frequencies_cm-1": [40, 139, 329, 532, 544, 2321], "highest_polar_longitudinal_frequency_cm-1": 2314}, "ground_state": {"method": "r²SCAN", "program": "dft", "energy_above_hull_meV_per_atom": 585, "magnetic_order": "none"}, "notes_on_the_results": {"notes": ["Of the 0.69 that the ions add to the mean permittivity, 0.61 comes from the vibration at 87 cm⁻¹ (kinetic energy 45% Ag, 43% N and 11% C). The polar vibrations' mean frequency, weighted by what each adds and taken over inverse squares, is 92 cm⁻¹.", "The lowest optical vibration's kinetic energy is 76% N and 24% C, and the highest one's 59% C and 41% N."]}, "run_times": {"this_property": ["r²SCAN DFPT Γ-point phonons, permittivity and Born charges with their ground state (10 atoms, 54 k-points, further k-points of its own for the field's response): 56 s on 4 vCPUs (Intel Xeon Platinum 8488C)."]}}